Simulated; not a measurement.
{"formula": "MgAl2O4", "space_group": "Fd-3m", "property": "the band gap in LAK, TASK, mTASK or HLE17, semilocal stand-ins for a hybrid", "method": {"name": "a meta-GGA made for gaps, starting from the crystal as relaxed in r²SCAN", "program": "VASP 6.6.1", "settings": {"functional": "LAK"}, "run_in": "LAK", "in_general": "Each meta-GGA is self-consistent on the ground state's structure and magnetic order, without spin–orbit coupling. In our tests against measured gaps, mean errors for s–p semiconductors and wide-gap insulators were: TASK +0.1 and −0.5 eV, mTASK +0.4 and +0.5, LAK −0.2 and −2.4, HLE17 −0.3 and −1.7, and r²SCAN −0.6 and −2.5. All were low for oxides with empty d shells, and TASK averaged −0.7 in oxides and fluorides. VASP gives the levels, and our own scripts find the band edges. Any check in GPAW calls Libxc through a wrapper of our own for LAK and HLE17, and makes some of its PAW files afresh."}, "values": {"band_gap_in_LAK_in_eV": 6.44, "excess_of_the_least_direct_gap_over_the_band_gap_in_LAK_in_eV": 0.01}, "structure": {"origin_choice": 2, "cell": {"a": 8.084}, "sites": [["Mg", "8a", 0.125, 0.125, 0.125], ["Al", "16d", 0.5, 0.5, 0.5], ["O", "32e", 0.2636, 0.2636, 0.2636]], "relaxed_in": "r²SCAN", "starting_structure": "a measured one from the Crystallography Open Database"}, "notes_on_the_results": {"notes": ["Band gap in LAK, by VASP, on the structure that r²SCAN gave: 6.44 eV, indirect, from a point near k = (0.24, 0.24, 0.05) to Γ. At their nearest, the two edges' k-points lie 0.26 Å⁻¹ apart. The least direct gap is 6.45 eV, at Γ. Here k is in the reciprocal axes of the conventional cell.", "Band gap in r²SCAN itself, by our DFT code in the ground state: 6.20 eV, indirect, from a point near k = (0.24, 0.24, 0.05) to Γ."]}, "run_times": {"this_calculation": ["VASP, LAK ground state and band-edge search (14 atoms, 4×4×4 k-mesh): 79 s on 16 vCPUs (AMD EPYC)."]}}